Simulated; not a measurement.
{"material": "amorphous Si₇₇Y₂₃ oxide", "nominal_atomic_percent": {"O": 65.34, "Si": 26.69, "Y": 7.97}, "how_its_cells_were_made": "The learned potential PET-MAD-S 1.6 cooled 6 melts of about 100 atoms (starting temperature 4000 to 4400 K) at 88 to 96 K/ps, with its pressure corrected to DFT's, to 45% of their starting temperature, and then to 300 K in a few ps. VASP, in r²SCAN+rVV10 without spin, then relaxed each glass's atoms and volume at 0 K. Springs kept the hot anions from pairing. So fast a quench leaves more disorder than a real glass has, and the composition may really crystallise or unmix.", "cell": "Number 1 of 6. One cell's values scatter about the glass's.", "atoms_in_the_cell": {"O": 66, "Si": 27, "Y": 8}, "structure": {"method": "A learned potential's quench, last relaxed in r²SCAN+rVV10 by our DFT code.", "cubic_cell_side_angstrom": 11.307, "positions_angstrom": {"O": [[10.73, 9.22, 8.36], [6.45, 4.61, 1.29], [1.27, 4.18, 0.93], [1.34, 5.0, 3.39], [6.86, 9.39, 0.39], [3.66, 6.39, 8.27], [10.76, 2.78, 10.64], [0.64, 2.76, 4.51], [10.22, 0.75, 4.49], [2.25, 4.67, 9.71], [3.23, 11.25, 7.37], [7.99, 1.09, 6.56], [10.91, 5.03, 5.34], [8.91, 2.73, 8.56], [4.35, 8.86, 7.49], [1.98, 0.23, 10.66], [10.54, 10.93, 10.53], [6.45, 3.42, 3.52], [9.48, 9.76, 3.57], [6.44, 7.63, 9.71], [1.65, 1.95, 8.22], [4.69, 1.1, 3.21], [2.81, 8.26, 3.25], [1.9, 8.28, 0.72], [0.04, 6.99, 9.56], [6.76, 5.98, 3.6], [10.28, 0.33, 1.87], [8.72, 4.23, 10.83], [3.78, 1.88, 0.09], [8.84, 7.45, 2.42], [10.13, 7.45, 4.69], [7.62, 8.26, 4.58], [8.47, 7.32, 11.16], [5.07, 7.8, 4.37], [2.12, 4.51, 5.9], [10.4, 2.19, 6.61], [10.68, 6.26, 0.9], [7.33, 4.14, 5.88], [6.93, 0.07, 4.32], [4.67, 4.24, 5.31], [2.88, 6.1, 1.6], [0.78, 10.57, 3.31], [6.42, 6.54, 6.2], [1.89, 8.31, 8.2], [1.16, 0.63, 5.89], [0.05, 7.08, 6.91], [10.26, 8.96, 0.88], [5.77, 10.88, 6.62], [8.93, 6.08, 6.66], [5.8, 2.0, 5.68], [6.82, 0.89, 1.75], [4.81, 4.81, 10.16], [4.53, 8.12, 1.15], [5.54, 10.03, 2.52], [8.35, 1.6, 10.83], [8.45, 9.66, 9.77], [3.14, 2.12, 5.96], [2.68, 11.26, 1.73], [3.89, 3.85, 7.81], [8.78, 4.42, 2.66], [9.65, 0.18, 8.17], [3.68, 9.93, 5.15], [3.43, 3.58, 2.46], [7.14, 5.08, 8.36], [2.91, 7.49, 5.87], [4.54, 10.57, 0.04]], "Si": [[2.27, 1.19, 7.01], [6.09, 3.48, 5.11], [0.94, 4.35, 4.81], [10.53, 10.97, 3.33], [11.21, 1.59, 5.4], [3.48, 3.71, 6.26], [7.22, 4.69, 2.72], [3.05, 7.74, 1.71], [7.45, 5.45, 6.87], [4.3, 10.25, 6.71], [3.2, 7.7, 7.49], [3.32, 0.34, 0.26], [9.17, 2.8, 10.16], [6.66, 0.66, 5.81], [9.65, 7.51, 1.0], [2.3, 4.63, 2.13], [3.6, 8.3, 4.66], [9.91, 10.3, 9.21], [7.52, 8.48, 10.44], [10.3, 6.41, 5.91], [3.71, 4.93, 9.03], [0.31, 7.88, 8.28], [6.03, 0.22, 2.98], [9.04, 8.23, 3.81], [9.2, 1.56, 7.51], [5.33, 9.52, 1.0], [6.48, 7.11, 4.7]], "Y": [[6.84, 5.52, 10.38], [0.69, 10.3, 0.8], [1.29, 6.26, 11.01], [5.2, 2.75, 1.55], [1.62, 2.52, 10.27], [2.68, 0.37, 3.8], [8.59, 11.16, 0.58], [10.23, 4.15, 1.17]]}}, "density": {"method": "The volume that VASP's r²SCAN+rVV10 gave after the learned potential's quench.", "known_error": "It was 4% from the measured density (root mean square) in 45 oxide glasses and dense films.", "g_per_cm3": 2.9}, "thermal_conductivity": {"method": "Calculated by the harmonic theory of Allen and Feldman, in r²SCAN+rVV10 without spin, by our plane-wave PAW DFT code. That relaxed the cell's atoms again at its volume, to 0.003 eV/Å, and found its force constants by perturbation theory, at 500 eV and Γ. They were interpolated to 4×4×4 wavevectors, with the long-ranged forces of the Born charges. A mode's diffusivity sums its couplings to the others by the heat flux, and we gave that sum's delta function a Gaussian's standard deviation of 1.4 meV, which is four spacings of the lower half of the modes. The modes have Bose–Einstein statistics, and the structure is frozen at every temperature. Anharmonicity, the long free paths of sound waves, any electrons' heat and a film's interfaces are left out.", "known_error": "It usually reads low, and it failed its check on films. For about 55 bulk oxide glasses at room temperature, it gave a median 0.8 of the measured value, and 0.65 to 1.1 for eight in ten. About a quarter of those were measured as diffusivities, which we multiplied by our own heat capacities. For 19 oxide and nitride films the median was 0.8 too, but that range was 0.5 to 1.6, and it predicted the changes between one laboratory's films no better than assuming none. In–Zn and In–Ga–Zn oxides read 0.45 to 0.75, and no oxide of Hf or Zr could be checked. Other temperatures are nearly unchecked, and the cold values can be much lower still, as Si₃N₄'s was at 100 K.", "cautions": ["Some of these results are doubtful; see the notes after them."], "at_300_k_w_per_m_k": 0.757, "along_x_y_and_z_at_300_k_w_per_m_k": [0.831, 0.75, 0.691], "by_temperature_w_per_m_k": {"100 K": 0.404, "150 K": 0.543, "200 K": 0.638, "250 K": 0.706, "300 K": 0.757, "400 K": 0.828, "500 K": 0.872, "600 K": 0.901}, "notes_on_the_results": {"cautions": ["In this cell, some interpolated modes away from Γ are imaginary, and are left out."]}}, "dielectric_response": {"method": "Perturbation theory in r²SCAN+rVV10 by our DFT code, on a shifted 2×2×2 mesh, with the ions' part from the harmonic modes at Γ. One soft mode can dominate that part in a cell.", "known_error": "These weren't themselves checked against measurements. In 356 oxide cells both constants were a median 2% above those of a method in VASP, whose static constant erred by about 25% against measured oxides. That one was 1.6 to 1.8 times too high for five of nine films with much La or Zr, and only 0.4 to 0.6 of the four highest measured constants, those of Nb₂O₅, SrTa₂O₆, LaLuO₃ and a bismuth borate.", "electronic_dielectric_constant": 2.5, "static_dielectric_constant": 6.06, "mean_born_charges_e": {"O": -1.75, "Si": 3.24, "Y": 3.51}}, "run_times": ["r²SCAN+rVV10 relaxation, perturbation theory with a field and Allen–Feldman sums in our DFT code (101 atoms): 474 s on 16 vCPUs (AMD EPYC)."]}